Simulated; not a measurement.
{"formula": "Na2BaCuV2O8", "space_group": "C2/c", "property": "Bader charges", "method": {"name": "r²SCAN+U (U = 3 eV on Cu and 1 eV on V), with Bader's analysis of the density", "program": "our DFT code", "known_error": "In our tests on over 100 crystals, our DFT code's and VASP's mean charges of an element differed by 0.01 e in the median, and by about 0.3 e at most, in perchlorates, where our DFT code's match a calculation with all the electrons."}, "notes": ["Sites are numbered by element in the order of the structure's list, and are given only where an element's atoms differ by 0.05 e or more.", "A Bader charge is not an oxidation state: in a salt it's usually smaller, and in an alloy it also counts how the atoms share the space.", "Our own script averages the atoms' charges, and gives any maximum of the density on a bond between two like atoms of a non-metal or metalloid to those atoms.", "The remaining notes are on the crystal's structure and ground state.", "In our tests on ten oxides and oxychlorides of divalent Cu, the gap in r²SCAN with a U missed measured ones by 0.4 eV on average, and was from 1.0 too narrow to 0.4 too wide.", "r²SCAN+U can choose the wrong magnetic order, or give one to a crystal that really has none."], "caution": "The crystal's structure or ground state is in some doubt; see the notes after the results.", "structure": {"cell": {"a": 9.368, "b": 5.705, "c": 14.001, "beta": 92.7}, "sites": [["Na", "8f", 0.1612, 0.4285, 0.0883], ["Ba", "4e", 0, 0.8865, 0.25], ["Cu", "4a", 0, 0, 0], ["V", "8f", 0.1771, 0.422, 0.3715], ["O", "8f", 0.0547, 0.1984, 0.394], ["O", "8f", 0.1275, 0.3249, 0.9232], ["O", "8f", 0.1527, 0.1445, 0.5842], ["O", "8f", 0.1822, 0.472, 0.2531]], "relaxed_in": "r²SCAN+U (U = 3 eV on Cu and 1 eV on V)", "starting_structure": "a measured one from the Crystallography Open Database"}, "values": {"mean_charges_e": {"Na": 0.89, "Ba": 1.64, "Cu": 1.29, "V": 2.24, "O": -1.15}, "charges_of_unlike_sites_e": {"O1": -1.19, "O2": -1.14, "O3": -1.15, "O4": -1.12}, "mean_basin_volumes_Å3": {"Na": 8.4, "Ba": 23.1, "Cu": 9.7, "V": 7.4, "O": 15.3}}, "ground_state": {"method": "r²SCAN+U", "program": "our DFT code", "energy_above_hull_meV_per_atom": 0, "magnetic_order": "ferromagnetic", "kind_of_order_is_decided_in_this_method": false}, "notes_on_the_results": {"notes": ["The remaining notes are on the crystal's structure and ground state.", "The magnetic order is undecided, since the lowest states are too close to rank with confidence.", "The gap depends on the order: in r²SCAN+U and on the same k-points, another state, with opposed spins and no net moment, has a gap that is 0.15 eV wider."]}, "run_times": {"this_property": ["Our DFT code, r²SCAN+U single point with Bader charges (28 atoms, 128 k-points, spin-polarised): 38 s on 16 vCPUs (AMD EPYC)."]}}